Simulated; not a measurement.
{"formula": "Ni7Si8", "space_group": "P2/m", "property": "relaxed structure and formation energy", "method": {"name": "r²SCAN", "program": "dft", "known_error": "On alloys and other crystals with few anions or none in our tests, it missed measured formation enthalpies by 0.05 eV per atom and volumes by 1.5% on average. Its competing phases and elements may have used one too. Put on one zero, their energies agreed within 0.13 meV per atom in nine of ten, but about one magnetic run in fifty ended in another state."}, "notes": ["A learned potential took the relaxation's first steps, and DFT finished it. No distortion of lower symmetry was looked for, except any that an order of spins or orbitals brings, so the crystal may be unstable against one.", "The hull is built from a list of measured and predicted phases of these elements, in the same method. Most of those were relaxed by a learned potential and then loosely by DFT, which in a few left the potential's cell as it was.", "In our tests the cohesive energies of 22 transition metals missed by 0.4 eV per atom on average, and a compound carries its elements' errors in proportion.", "The states at the Fermi level are averaged over about 0.1 eV.", "A label such as Ni1 counts that element's sites, in the structure's order.", "The formation energy is relative to ferromagnetic fcc Ni and diamond Si.", "Our list of phases has no other structure of this formula, so none was compared."], "structure": {"cell": {"a": 4.695, "b": 3.648, "c": 10.921, "beta": 101.71}, "sites": [["Ni", "1a", 0, 0, 0], ["Ni", "1d", 0.5, 0, 0], ["Ni", "1f", 0, 0.5, 0.5], ["Ni", "2m", 0.3917, 0, 0.2176], ["Ni", "2n", 0.1303, 0.5, 0.2946], ["Si", "2m", 0.1374, 0, 0.8082], ["Si", "2m", 0.2593, 0, 0.4375], ["Si", "2n", 0.2716, 0.5, 0.0788], ["Si", "2n", 0.3486, 0.5, 0.6783]], "relaxed_in": "r²SCAN", "before_relaxation": {"source": "a guess, made by putting other elements into another crystal's structure, and relaxing or resizing it with learned potentials", "space_group": "P2/m", "cell": {"a": 4.7, "b": 3.659, "c": 10.887, "beta": 102.17}, "sites": [["Ni", "1a", 0, 0, 0], ["Ni", "1d", 0.5, 0, 0], ["Ni", "1f", 0, 0.5, 0.5], ["Ni", "2m", 0.3873, 0, 0.2153], ["Ni", "2n", 0.1303, 0.5, 0.2953], ["Si", "2m", 0.1393, 0, 0.8071], ["Si", "2m", 0.2582, 0, 0.4374], ["Si", "2n", 0.2743, 0.5, 0.0761], ["Si", "2n", 0.3501, 0.5, 0.6797]]}}, "values": {"formation_energy_eV_per_atom": -0.401, "energy_above_hull_meV_per_atom": 50, "cohesive_energy_eV_per_atom": 5.06, "band_gap_eV": 0.0, "states_at_fermi_level_per_eV_per_atom": 0.31, "unenhanced_sommerfeld_coefficient_mJ_per_K2_per_mol_of_atoms": 0.72, "density_g_per_cm3": 5.76, "volume_Å3_per_atom": 12.21, "magnetic_order": "none", "dimensions_of_bonding": 3, "is_polar": false, "nearest_neighbours_Å": {"Ni–Si": 2.28, "Ni–Ni": 2.35}, "neighbours": {"Ni1": "6 Si (4 at 2.29 and 2 at 2.31 Å) and 4 Ni (2 at 2.35 and 2 at 2.69 Å)", "Ni2": "4 Ni (2 at 2.35 and 2 at 2.53 Å) and 6 Si (4 at 2.36 and 2 at 2.42 Å)", "Ni3": "6 Si (2 at 2.28 and 4 at 2.37 Å) and 2 Ni at 2.44 Å", "Ni4": "7 Si at 2.28 to 2.60 Å and 4 Ni (2 at 2.44, 1 at 2.53 and 1 at 2.69 Å)", "Ni5": "7 Si at 2.33 to 2.58 Å and 3 Ni at 2.44 Å", "Si1": "6 Ni at 2.28 to 2.44 Å and 2 Si at 2.63 Å", "Si2": "5 Ni (2 at 2.37, 2 at 2.40 and 1 at 2.60 Å) and 1 Si at 2.39 Å", "Si3": "7 Ni at 2.29 to 2.58 Å", "Si4": "5 Ni at 2.28 to 2.40 Å and 2 Si at 2.63 Å"}, "lowest_mixture_of_other_formulas": [{"formula": "NiSi", "space_group": "Pnma", "share_of_atoms": 0.8, "formation_energy_eV_per_atom": -0.475, "structure_is_from": "the Materials Project"}, {"formula": "NiSi2", "space_group": "Fm-3m", "share_of_atoms": 0.2, "formation_energy_eV_per_atom": -0.351, "structure_is_from": "the Materials Project"}], "energy_above_that_mixture_meV_per_atom": 50}, "notes_on_the_results": {"notes": ["The relaxed crystal is itself among the listed phases, one built by analogy with a form of Ni₇Sn₈.", "No lower state came from starting with parallel spins."]}, "run_times": {"relaxation_and_ground_state": ["The learned potential PET-OMat, first guess at the structure, which DFT may not use (15 atoms): 6 s on 4 vCPUs (Intel Xeon).", "r²SCAN single point, 2 runs (15 atoms): 16 s (50 k-points, spin-polarised) and 18 s (192 k-points, light settings) on 4 vCPUs (AMD EPYC).", "r²SCAN single point, 3 runs (15 atoms): from 9 s (192 k-points, spin-polarised, light settings) to 13 s (480 k-points) on 16 vCPUs (AMD EPYC), summing to 32 s.", "r²SCAN relaxation, 2 runs (15 atoms): 15 s (216 k-points, 6 steps) and 22 s (480 k-points, 4 steps) on 16 vCPUs (AMD EPYC).", "r²SCAN single point with band energies (15 atoms, 252 k-points, bands at 351 k-points): 17 s on 16 vCPUs (AMD EPYC).", "Together these used 26 vCPU-minutes."]}}